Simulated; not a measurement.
{"formula": "Ca2EuV2O8", "space_group": "R-3m", "property": "electric field gradients and quadrupole couplings", "method": {"name": "r²SCAN", "program": "dft", "known_error": "In our tests on 74 crystals, none a known magnet or with a U, 83 quadrupole couplings lay typically 10% from the measured ones, but small ones can be far off, and in four salts with nearly degenerate d orbitals Fe's Mössbauer splittings were mostly 1.6 to 3 times too large."}, "notes": ["The gradients are for atoms at rest. Vzz is the tensor's principal value of largest size. A coupling is the size of eQVzz/h, for the isotope's tabulated quadrupole moment Q (Stone, IAEA, INDC(NDS)-0833, 2021). A site's number counts its element's sites in the structure's order.", "Spin–orbit coupling is left out, which can move the gradients at and beside Eu. In our tests it moved some heavy elements' by next to nothing, and Bi's in Bi₂Se₃ by over half.", "We haven't compared a gradient at Eu with measurement, so the known error doesn't cover it.", "The gradients are those of the magnetic state, whose order, uneven filling of the orbitals or slight distortion can give a site a gradient or an asymmetry that the structure's symmetry forbids. Where it makes a site's atoms differ, the largest is given. An NQR line leaves out the hyperfine field of that order, which would split it.", "The remaining notes are on the crystal's structure and ground state.", "r²SCAN can make the volume of a compound of divalent Eu 5% too small.", "r²SCAN puts europium's filled 4f states too high, so the real gap may be much wider than r²SCAN's.", "r²SCAN can choose the wrong magnetic order, or give one to a crystal that really has none."], "caution": "The crystal's structure or ground state is in some doubt; see the notes after the results.", "structure": {"cell": {"a": 5.523, "c": 19.133}, "sites": [["Ca", "6c", 0, 0, 0.1981], ["Eu", "3a", 0, 0, 0], ["V", "6c", 0, 0, 0.4057], ["O", "6c", 0, 0, 0.3165], ["O", "18h", 0.1647, 0.8353, 0.1028]], "relaxed_in": "r²SCAN", "starting_structure": "a calculated one from the Open Quantum Materials Database"}, "values": {"sites": {"Ca": {"Vzz_1e21_V_per_m2": -5.77, "asymmetry": 0.0, "isotope": "43Ca", "quadrupole_coupling_size_MHz": 5.7, "highest_NQR_line_MHz": 1.22}, "Eu": {"Vzz_1e21_V_per_m2": -27.6, "asymmetry": 0.0, "isotope": "151Eu", "quadrupole_coupling_size_MHz": 603, "highest_NQR_line_MHz": 181}, "V": {"Vzz_1e21_V_per_m2": -0.9, "asymmetry": 0.0, "Vzz_axis": "along c (towards a neighbouring O)", "isotope": "51V", "quadrupole_coupling_size_MHz": 1.13, "highest_NQR_line_MHz": 0.241}, "O1": {"Vzz_1e21_V_per_m2": 0.95, "asymmetry": 0.0, "isotope": "17O", "quadrupole_coupling_size_MHz": 0.59, "highest_NQR_line_MHz": 0.177}, "O2": {"Vzz_1e21_V_per_m2": -1.9, "asymmetry": 0.35, "isotope": "17O", "quadrupole_coupling_size_MHz": 1.18, "highest_NQR_line_MHz": 0.346}}}, "ground_state": {"method": "r²SCAN", "program": "dft", "energy_above_hull_meV_per_atom": 9, "magnetic_order": "ferromagnetic", "kind_of_order_is_decided_in_this_method": false}, "notes_on_the_results": {"notes": ["By Löwdin's projections, V's d orbitals hold 3.31 electrons, and dxy + dx²−y² − (dxz + dyz)/2 − dz² is −0.03, with z along the axis of Vzz. These counts move charge from anions to cations, so they compare only between sites with like neighbours, and to about 0.03 electron. A positive imbalance makes Vzz more positive, but uneven p orbitals, which aren't counted, often outweigh it.", "The remaining notes are on the crystal's structure and ground state.", "The magnetic order is undecided, since the lowest states are too close to rank with confidence.", "The gap depends on the order: in r²SCAN and on the same k-points, another state, with opposed spins and no net moment, has a gap that is 0.07 eV wider."]}, "run_times": {"this_property": ["r²SCAN single point with electric field gradients (13 atoms, 256 k-points, spin-polarised): 65 s on 4 vCPUs (Intel Xeon).", "r²SCAN single point (13 atoms, 256 k-points, spin-polarised): 83 s on 4 vCPUs (Intel Xeon).", "Together these used 9.9 vCPU-minutes."]}}